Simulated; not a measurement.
{"formula": "Ba3Sr4Mg", "space_group": "P4/mmm", "property": "relaxed structure and formation energy", "method": {"name": "r²SCAN", "program": "dft", "known_error": "On alloys and other crystals with few anions or none in our tests, it missed measured formation enthalpies by 0.05 eV per atom and volumes by 1.5% on average. Its competing phases and elements may have used any of our builds. Put on one zero, their energies agreed within 0.13 meV per atom in nine of ten, but about one magnetic run in fifty ended in another state."}, "notes": ["A learned potential took the relaxation's first steps, and DFT finished it. No distortion of lower symmetry was looked for, except any that an order of spins or orbitals brings, so the crystal may be unstable against one.", "The hull is built from a list of measured and predicted phases of these elements, in the same method. Most of those were relaxed by a learned potential and then loosely by DFT, which in a few left the potential's cell as it was.", "The states at the Fermi level are averaged over about 0.1 eV.", "A label such as Ba1 counts that element's sites, in the structure's order.", "The formation energy is relative to bcc Ba, fcc Sr (ferromagnetic in r²SCAN, unlike the real metal; the moments lower that metal by about 8 meV per Sr atom) and hcp Mg.", "Our list of phases has no other structure of this formula, so none was compared."], "caution": "Some of these results are doubtful; see the notes after them.", "structure": {"cell": {"a": 4.245, "c": 24.704}, "sites": [["Ba", "1a", 0, 0, 0], ["Ba", "2g", 0, 0, 0.2771], ["Sr", "2h", 0.5, 0.5, 0.1367], ["Sr", "2h", 0.5, 0.5, 0.4158], ["Mg", "1b", 0, 0, 0.5]], "relaxed_in": "r²SCAN", "before_relaxation": {"source": "a calculated one from the Alexandria database", "space_group": "P4/mmm", "cell": {"a": 4.352, "c": 22.796}, "sites": [["Ba", "1a", 0, 0, 0], ["Ba", "2g", 0, 0, 0.2757], ["Sr", "2h", 0.5, 0.5, 0.1371], ["Sr", "2h", 0.5, 0.5, 0.4135], ["Mg", "1b", 0, 0, 0.5]]}}, "values": {"formation_energy_eV_per_atom": -0.01, "energy_above_hull_meV_per_atom": 23, "cohesive_energy_eV_per_atom": 1.88, "band_gap_eV": 0.0, "states_at_fermi_level_per_eV_per_atom": 0.83, "unenhanced_sommerfeld_coefficient_mJ_per_K2_per_mol_of_atoms": 1.95, "density_g_per_cm3": 2.93, "volume_Å3_per_atom": 55.65, "magnetic_order": "ferrimagnetic", "kind_of_order_is_decided_in_this_method": false, "net_moment_μB_per_formula_unit": 0.16, "dimensions_of_bonding": 3, "is_polar": false, "nearest_neighbours_Å": {"Sr–Mg": 3.65, "Sr–Sr": 4.16, "Ba–Ba": 4.25}, "neighbours": {"Ba1": "4 Ba at 4.25 Å and 8 Sr at 4.52 Å [cuboctahedron]", "Ba2": "4 Ba at 4.25 Å and 8 Sr (4 at 4.56 and 4 at 4.59 Å) [cuboctahedron]", "Sr1": "4 Sr at 4.25 Å and 8 Ba (4 at 4.52 and 4 at 4.59 Å) [cuboctahedron]", "Sr2": "4 Mg at 3.65 Å, 5 Sr (1 at 4.16 and 4 at 4.25 Å) and 4 Ba at 4.56 Å", "Mg": "8 Sr at 3.65 Å [cube]"}, "lowest_mixture_of_other_formulas": [{"formula": "Ba13Sr2", "space_group": "P-1", "share_of_atoms": 0.407, "formation_energy_eV_per_atom": -0.022, "structure_is_from": "Alexandria"}, {"formula": "BaSr17", "space_group": "C2/m", "share_of_atoms": 0.406, "formation_energy_eV_per_atom": -0.006, "structure_is_by_analogy": true}, {"formula": "SrMg2", "space_group": "P6_3/mmc", "share_of_atoms": 0.188, "formation_energy_eV_per_atom": -0.111, "structure_is_from": "the Materials Project"}], "energy_above_that_mixture_meV_per_atom": 23}, "notes_on_the_results": {"notes": ["A rougher run with slight opposed spins ended close enough in energy to parallel spins that those may not be the lowest, so the kind of order isn't decided.", "DFT often gives a metal weak moments that the real one lacks, so this one's may not be real."]}, "run_times": {"relaxation_and_ground_state": ["The learned potential PET-MAD, first guess at the structure, which DFT may not use (8 atoms): 17 s on 4 vCPUs (Intel Xeon).", "r²SCAN single point, 12 runs: from 18 s (8 atoms, 72 k-points, light settings) to 2.6 min (16 atoms, 50 k-points, spin-polarised, light settings) on 4 vCPUs, summing to 9.2 min.", "r²SCAN relaxation, 2 runs (8 atoms): 40 s (256 k-points, 4 steps) and 1.8 min (98 k-points, spin-polarised, 6 steps) on 4 vCPUs.", "r²SCAN relaxation, 2 runs (8 atoms): 12 s (98 k-points, 8 steps) and 35 s (196 k-points, spin-polarised, 5 steps) on 16 vCPUs (AMD EPYC).", "r²SCAN single point with band energies (8 atoms, 196 k-points, bands at 75 k-points, spin-polarised): 71 s on 4 vCPUs (Intel Xeon 6975P-C).", "Together these used 65 vCPU-minutes."]}}